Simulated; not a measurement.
{"formula": "SrIr", "space_group": "Cmcm", "property": "orbital make-up of the electronic states", "method": {"name": "r²SCAN, with Löwdin's projections of the states", "program": "our DFT code", "known_error": "In our tests on 61 crystals, our DFT code and VASP agreed within 0.05 eV on a centre and 1 point on a share nine times in ten, but another choice of orbitals often changes a share by 10 to 60% of itself, and typically moves a centre by 0.1 eV, or by 0.3 for an early metal's d and 0.7 for a metal's p."}, "notes": ["Our DFT code projects the states on free atoms' orbitals, made orthogonal by Löwdin's method, and our own script averages over energy, so counts and shares are approximate.", "A shell's centre is the mean energy of the middle 80% of its filled states, over all its element's atoms, and its marks are the means around their 10% and 90% points. Its count includes its share of the bonds, so a formally empty shell has one too.", "Energies are from the Fermi level, and states are counted down to −12 eV. A shell may have gaps between its marks, so its centre is a mean and needn't be a level. Weight in a distant band can pull a mark far out, and the centre too.", "Densities of states are of both spins, and are converged to about 5%, except beside narrow peaks and in dips. Those at the Fermi level are averaged over about 0.1 eV, so beside a steep edge they take in its tail.", "The rest of the states lies in shells that aren't named, such as most elements' outer s, or in no orbital, as between the atoms. Most metals' empty p shells aren't projected on, so their neighbours' counts and shares take in part of that weight.", "The empty d shell of Sr is projected on for the shares, and not for the counts.", "The d shell of Sr is wide enough to take in part of the neighbours' states, so its weight at the Fermi level can be too high.", "These states are calculated without spin–orbit coupling, which would split Ir 5d."], "caution": "The crystal's structure or ground state is in some doubt; see the notes after the results.", "structure": {"cell": {"a": 4.799, "b": 10.291, "c": 4.523}, "sites": [["Sr", "4c", 0, 0.1462, 0.25], ["Ir", "4c", 0, 0.4618, 0.25]], "relaxed_in": "r²SCAN", "starting_structure": "a calculated one, made by putting other elements into a structure from the Materials Project or the Crystallography Open Database and relaxing it with the learned potential PET-OMat"}, "values": {"filled_shells": {"Ir 5d": {"electrons_per_atom": 8.3, "centre_eV": -2.53, "lower_mark_eV": -4.6, "upper_mark_eV": -1.0}}, "states_at_the_fermi_level_per_eV_per_atom": 0.44, "mean_states_per_eV_per_atom_in_ranges_from_the_fermi_level": {"−1.5 to 0 eV": 0.86, "−0.3 to 0 eV": 0.45, "0 to 0.3 eV": 0.46, "0 to 1.5 eV": 0.51}, "shares_at_the_fermi_level_percent": {"Ir 5d": 51, "Sr 4d": 26, "the rest": 22}, "states_at_the_fermi_level_per_eV_per_atom_of_its_element": {"Sr 4d": 0.23, "Ir 5d": 0.45}}, "ground_state": {"method": "r²SCAN", "program": "our DFT code", "energy_above_hull_meV_per_atom": 27, "magnetic_order": "none"}, "notes_on_the_results": {"notes": ["Within 1.5 eV of the Fermi level the density of states, per eV and atom and averaged over about 0.1 eV, is highest (1.64) at −1.40 eV. Within 1.5 eV of the Fermi level it is lowest (0.31) at +1.15 eV.", "The remaining notes are on the crystal's structure and ground state.", "The crystal lies 27 meV per atom above another structure of this formula, one built by analogy with a form of CaIr, in space group P6_3/mmc."]}, "run_times": {"this_property": ["Our DFT code, r²SCAN single point with density of states, 2 runs (4 atoms, 8×8×8 k-mesh, 15×15×15 k-mesh for the density of states): 11 to 14 s each on 16 vCPUs (AMD EPYC).", "Of these, the runs added for the analysis of the shells (methods run: r²SCAN) used 3.7 vCPU-minutes.", "Of these, the runs added for the analysis of the Fermi level (methods run: r²SCAN) used 2.9 vCPU-minutes.", "A calculation may also rest on runs that weren't added for it."]}}